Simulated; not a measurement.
{"subject": "Diffusion of one Si adatom on bare monoclinic ZrO₂(-111)", "series": ["Adatoms on bare monoclinic ZrO₂(-111), in which the adatom changes", "Si adatoms on bare faces of compounds and semiconductors, in which the substrate changes"], "substrate": "The cell has Zr₃₆O₇₂ and one adatom, in 11.97 × 12.18 Å at 114°, and is 24.3 Å high. The slab was cut from the bulk crystal, with 3 trilayers, of which the lowest is held. Its back is bare. Its lattice constants are r²SCAN+rVV10's. The clean slab was relaxed in each semilocal method, also from one random shake, which found nothing lower by over 0.02 eV.", "method": {"r²SCAN+rVV10": "Plane-wave PAW in the DFT code, with a cutoff of 570 eV (the middle of a smooth one), 2 × 2 k-points centred on Γ, Gaussian smearing of 0.01 eV extrapolated to zero, and a dipole correction. Spin is collinear, with a free moment. Each site and saddle is converged to 0.03 eV/Å on DFT's own forces, and each saddle's DFT curvature along its path is negative or nearly zero, unless a doubt says otherwise. Forces had an SCF tolerance of 1e-6 eV an atom, which is looser than the default. Each energy had the default, and the program's search for lower electronic states.", "rev-vdW-DF2": "Converged in the same way in the same cell, with a cutoff of 510 eV. r²SCAN+rVV10's points didn't give its barriers, so it had a search of its own, from those paths.", "PBEsol": "Converged in the same way in the same cell, with a cutoff of 510 eV. r²SCAN+rVV10's points didn't give its barriers, so it had a search of its own, from those paths.", "HSE06+D3(BJ)": "Single points on r²SCAN+rVV10's structures, at 510 eV, with the search for lower electronic states. D3 has its published weights, under which its coefficients can jump along a path, so the barriers are HSE06's without it. Only each route's highest saddle was repeated.", "search": "The learned potential PET-MAD-S v1.6.0, corrected to this case's 184 r²SCAN+rVV10 points, proposed the structures. From 30 unlike places it found 16 sites and traced 36 paths between sites. Exchange with the surface's atoms isn't covered. Every energy here is DFT's, but which sites a saddle joins, and the stability of each point in other directions, rest on that corrected potential. Routes that stop at a minimum beneath the surface weren't sought.", "left_out": "The energies have no zero-point or thermal part, and no spin–orbit coupling. The cell is neutral, and the surface has no defects but those named."}, "known_errors": ["Against 87 measured barriers on flat faces, mostly of metals, r²SCAN+rVV10's median error is 26% (0.08 eV), more often too high than too low, which misses our mark of 20%. Between cases that share an adatom or a substrate and differ by over 0.1 eV, it has the right order in 169 of 186 pairs, with a mean error of 47% of the mean difference. The measurements have errors too, and those of different laboratories sometimes differ severalfold. Only 9 of them aren't on metals (Ge(001), Si(001), TiO2(110), graphene), and there the median error is 31% (0.09 eV), or 26% in PBEsol.", "Against 26 measured adsorption energies of metal atoms, nearly all on metals, r²SCAN+rVV10's median error is 26% (0.53 eV; always guessing the measured median gives 15%), and it binds too strongly in 21. That misses our mark of 10%.", "A harder search from other starts, begun on another potential, was made for 19 random cases of this sort (4 slower ones, on the less symmetric faces above all, had not ended, and may do worse). It changed 1 of 18 barriers by over 0.03 eV (+0.12 eV), and 3 more had a value in only one of the searches. Rearranged structures are only met by chance, and it met one over 0.1 eV below the usual search's lowest in 4 of those cases. In one its lowest site was 0.1 eV (3%) lower.", "Thicker or wider slabs of this sort weren't tried with an adatom."], "meanings": "An adsorption energy is from the clean slab and the free atom, and is negative where the atom binds. A barrier for hopping is the highest saddle on the lowest route that was found from the adatom's lowest site to a copy of it, less that site's energy. A structure counts as rearranged, and not as a site, if an atom of the slab has left its place, or if the adatom lies over 2 Å below where it would touch the slab from above (by covalent radii).", "doubts": ["Some of these results are doubtful; see the notes after them."], "energies_eV": {"barrier for hopping, in the easiest direction": {"r²SCAN+rVV10": 1.113, "PBEsol": 1.128, "HSE06": 1.158}, "barrier for hopping, in any other direction": {"r²SCAN+rVV10": 1.49, "PBEsol": 1.568, "HSE06": 1.445}, "adsorption energy": {"r²SCAN+rVV10": -3.381, "rev-vdW-DF2": -3.299, "PBEsol": -3.654, "HSE06+D3(BJ)": -3.466}}, "not_found": ["The barrier for hopping in the easiest direction isn't given in rev-vdW-DF2, as rev-vdW-DF2's lowest route runs below the site from which it starts, by 1.03 eV on the corrected potential (though DFT converged no well as deep), so the atom may be trapped on the way. That route's top lies 1.03 eV above the site.", "The barrier for hopping in any other direction isn't given in rev-vdW-DF2, as rev-vdW-DF2's lowest route runs below the site from which it starts, by 0.33 eV on the corrected potential (though DFT converged no well as deep), so the atom may be trapped on the way. That route's top lies 1.33 eV above the site."], "agreement_between_methods": ["The barrier for hopping spans 0.045 eV among these 3 methods, or 4% of their mean size.", "The adsorption energy spans 0.355 eV among these 4 methods, or 10% of their mean size.", "They agree on the sign of each energy that more than one of them gives."], "rates_per_second": {"about": "At 25, 100, 250 and 400 °C, for crossing one copy of that saddle from the site that its barrier counts from, by transition-state theory with no tunnelling or recrossing. Every method takes r²SCAN+rVV10's prefactors, which treat the adatom alone, on a held slab, as a quantum harmonic oscillator. The prefactors haven't been checked against measurements, and an error of 0.1 eV in a barrier changes a rate 49-fold at 25 °C and 5.6-fold at 400 °C.", "hopping, in the easiest direction": {"prefactor": "2.0e13, 1.9e13, 1.8e13, 1.8e13 (from vibrations of 8.5, 9.4 and 12.4 THz at the site, and 4.8 and 11.9 THz across the saddle)", "r²SCAN+rVV10": "3.1e-6, 1.8e-2, 3.5e2, 8.4e4", "PBEsol": "1.8e-6, 1.1e-2, 2.5e2, 6.5e4", "HSE06": "5.4e-7, 4.4e-3, 1.3e2, 3.9e4", "fastest_over_slowest": "5.8, 4.1, 2.7, 2.2"}, "hopping, in any other direction": {"prefactor": "1.6e13, 1.6e13, 1.5e13, 1.5e13 (from vibrations of 8.5, 9.4 and 12.4 THz at the site, and 5.7 and 12.2 THz across the saddle)", "r²SCAN+rVV10": "1.1e-12, 1.2e-7, 6.6e-2, 1.0e2", "PBEsol": "5.1e-14, 1.0e-8, 1.2e-2, 2.7e1", "HSE06": "6.2e-12, 4.7e-7, 1.8e-1, 2.2e2", "fastest_over_slowest": "1.2e2, 46, 15, 8.3"}}, "routes_in_r²SCAN+rVV10": {"barrier for hopping, in the easiest direction": "On the corrected potential the route has 6 moves, of 1.9, 0.5, 1.4, 2.1, 2.1 and 1.5 Å, and advances by (0.7, 7.4) Å.", "barrier for hopping, in any other direction": "On the corrected potential the route has 7 moves, of 1.5, 2.1, 1.1, 2.1, 1.9, 2.1 and 1.5 Å, and advances by (-5.7, 3.7) Å."}, "sites_and_saddles_in_r²SCAN+rVV10": {"lowest site": {"nearest_neighbours_A": "1 O at 1.75, 1 O at 1.89, 1 Zr at 2.71, 1 Zr at 2.74, 1 Zr at 3.02", "height_over_the_clean_slab's_outermost_atom_A": 0.37, "most_displaced_atom_of_the_slab": "O, by 0.40 Å", "adatom's_Bader_charge_e": 0.71, "adatom's_Hirshfeld_moment_muB": 0.0, "highest_filled_and_lowest_empty_level_at_the_sampled_k_points_from_the_vacuum_eV": {"r²SCAN+rVV10": [-4.48, -2.87], "HSE06+D3(BJ)": [-4.71, -2.49]}, "atoms_around_the_adatom_A": "Si 0.00 0.00 0.00; O 0.05 1.72 -0.33; O -0.12 -0.31 -1.86; Zr 1.41 1.25 -1.95; Zr -2.10 -0.98 -1.46; Zr 1.18 -2.17 -1.74; O -2.66 1.20 -0.91; O -0.75 -2.70 -1.29; O 3.18 1.24 -0.86; O 2.41 -0.61 -2.53; Zr -1.43 2.98 -1.33; O -0.37 2.34 -2.87; O 3.12 -2.64 -0.96"}, "saddle of the hop in the easiest direction": {"energy_over_the_lowest_site_eV": 1.113, "nearest_neighbours_A": "1 O at 1.73, 1 O at 2.63, 1 Zr at 3.03, 1 O at 3.03, 1 Zr at 3.28", "height_over_the_clean_slab's_outermost_atom_A": 1.15, "most_displaced_atom_of_the_slab": "O, by 0.47 Å", "adatom's_Bader_charge_e": 0.47, "adatom's_Hirshfeld_moment_muB": -0.04, "highest_filled_and_lowest_empty_level_at_the_sampled_k_points_from_the_vacuum_eV": {"r²SCAN+rVV10": [-4.0, -3.18], "HSE06+D3(BJ)": [-4.14, -2.86]}, "adatom's_rough_share_of_the_motion_along_the_path": 0.91, "atoms_around_the_adatom_A": "Si 0.00 0.00 0.00; O 0.69 1.12 -1.13; O -1.96 0.56 -1.66; Zr -1.30 -1.63 -2.20; O 0.70 -1.04 -2.76; Zr -0.78 2.37 -2.12; Zr 2.00 0.53 -2.72; O -0.04 -3.37 -2.03; O 0.29 1.69 -3.65; O 3.78 0.51 -1.61"}, "saddle of the hop in another direction": {"energy_over_the_lowest_site_eV": 1.49, "nearest_neighbours_A": "1 O at 1.75, 1 O at 2.45, 1 Zr at 2.88, 1 Zr at 3.09", "height_over_the_clean_slab's_outermost_atom_A": 1.1, "most_displaced_atom_of_the_slab": "O, by 0.36 Å", "adatom's_Bader_charge_e": 0.6, "adatom's_Hirshfeld_moment_muB": 0.06, "highest_filled_and_lowest_empty_level_at_the_sampled_k_points_from_the_vacuum_eV": {"r²SCAN+rVV10": [-4.02, -2.99], "HSE06+D3(BJ)": [-4.15, -2.62]}, "adatom's_rough_share_of_the_motion_along_the_path": 0.78, "atoms_around_the_adatom_A": "Si 0.00 0.00 0.00; O 0.40 -1.06 -1.33; O -2.18 0.08 -1.11; Zr 1.79 0.78 -2.11; Zr -1.27 -0.82 -2.69; O -0.21 1.13 -3.03; O 1.29 2.87 -1.72; O 3.00 -1.03 -1.90; Zr 1.80 -2.81 -1.97; Zr -0.64 3.16 -2.52; O -2.49 -2.41 -2.34; O -2.57 2.62 -2.02"}, "other site 1": {"energy_over_the_lowest_site_eV": 0.164, "nearest_neighbours_A": "1 O at 1.75, 1 O at 1.90, 1 Zr at 2.65, 1 Zr at 2.84", "height_over_the_clean_slab's_outermost_atom_A": 0.67, "most_displaced_atom_of_the_slab": "O, by 0.29 Å", "adatom's_Bader_charge_e": 0.7, "adatom's_Hirshfeld_moment_muB": 0.0, "highest_filled_and_lowest_empty_level_at_the_sampled_k_points_from_the_vacuum_eV": {"r²SCAN+rVV10": [-4.24, -3.04]}, "atoms_around_the_adatom_A": "Si 0.00 0.00 0.00; O 0.02 -1.63 -0.66; O -0.47 0.66 -1.72; Zr -1.91 -0.99 -1.55; Zr 1.53 1.28 -2.01; O -2.92 1.01 -1.20; O 1.93 -0.71 -2.62; O 0.33 3.06 -1.76; Zr 0.94 -2.67 -2.18; Zr -1.72 2.55 -1.84; O -0.85 -1.81 -3.11; O 3.50 0.88 -1.27; O 2.76 -2.74 -1.14"}, "other site 2": {"energy_over_the_lowest_site_eV": 0.284, "nearest_neighbours_A": "1 O at 1.77, 1 O at 1.90, 1 Zr at 2.64, 1 Zr at 3.09", "height_over_the_clean_slab's_outermost_atom_A": 0.89, "most_displaced_atom_of_the_slab": "O, by 0.32 Å", "adatom's_Bader_charge_e": 0.74, "adatom's_Hirshfeld_moment_muB": 0.0, "highest_filled_and_lowest_empty_level_at_the_sampled_k_points_from_the_vacuum_eV": {"r²SCAN+rVV10": [-4.24, -3.17]}, "atoms_around_the_adatom_A": "Si 0.00 0.00 0.00; O 1.43 0.53 -0.89; O -1.08 -0.25 -1.54; Zr -0.01 1.92 -1.82; Zr -0.56 -2.29 -1.99; O 1.47 -1.70 -2.25; Zr 2.69 -0.04 -2.42; O 1.04 1.01 -3.39; Zr -3.08 0.24 -2.34; O -1.84 1.84 -3.00; O 1.40 3.44 -1.69; O -1.11 3.73 -1.37"}, "other site 3": {"energy_over_the_lowest_site_eV": 0.664, "nearest_neighbours_A": "1 O at 1.68, 1 Zr at 2.70", "height_over_the_clean_slab's_outermost_atom_A": 1.54, "most_displaced_atom_of_the_slab": "O, by 0.20 Å", "adatom's_Bader_charge_e": 0.58, "adatom's_Hirshfeld_moment_muB": 0.05, "highest_filled_and_lowest_empty_level_at_the_sampled_k_points_from_the_vacuum_eV": {"r²SCAN+rVV10": [-4.17, -3.1]}, "atoms_around_the_adatom_A": "Si 0.00 0.00 0.00; O 0.87 -0.17 -1.42; Zr -0.90 0.85 -2.40; O -2.03 -1.19 -2.11; O 0.48 2.43 -2.47; Zr 1.85 -1.02 -3.06; O 0.62 -2.63 -2.61; O -1.99 2.72 -2.02; O 0.14 -0.12 -3.98"}}, "in_the_other_searches": {"rev-vdW-DF2": {"lowest site": {"nearest_neighbours_A": "1 O at 1.77, 1 O at 1.93, 1 Zr at 2.73, 1 Zr at 2.76, 1 Zr at 3.04", "size_of_the_adatom's_moment_muB": 0.0}, "saddle of the easiest hop": {"nearest_neighbours_A": "1 O at 1.80, 1 Zr at 2.65, 1 O at 2.66, 1 O at 2.79, 1 Zr at 2.98", "size_of_the_adatom's_moment_muB": 0.0}}, "PBEsol": {"lowest site": {"nearest_neighbours_A": "1 O at 1.76, 1 O at 1.89, 1 Zr at 2.70, 1 Zr at 2.74, 1 Zr at 3.01", "size_of_the_adatom's_moment_muB": 0.0}, "saddle of the easiest hop": {"nearest_neighbours_A": "1 O at 1.78, 1 O at 2.58, 1 Zr at 2.62, 1 O at 2.74, 1 Zr at 2.92, 1 Zr at 3.12", "size_of_the_adatom's_moment_muB": 0.0}}}, "clean_surface": {"band_edges_on_a_Γ_centred_2x2_mesh_from_the_vacuum_eV": {"r²SCAN+rVV10": [-6.85, -2.73], "HSE06+D3(BJ)": [-7.54, -2.34]}, "the_same_at_the_k_points_of_the_adatom's_runs,_which_can_miss_the_edges": {"r²SCAN+rVV10": [-6.85, -2.73], "HSE06+D3(BJ)": [-7.54, -2.34]}}, "free_atom": {"moment_muB": {"r²SCAN+rVV10": 2.0, "rev-vdW-DF2": 2.0, "PBEsol": 2.0, "HSE06+D3(BJ)": 2.0}}, "notes_on_the_results": {"doubts": ["The search in rev-vdW-DF2 and PBEsol ended with a site or path that DFT hadn't converged and that might change a barrier.", "In PBEsol the routes are those of an earlier round of the search. The last round's corrected potential lost one of them, or put its site or top at a point that DFT hadn't converged, within 0.1 eV."]}, "run_times": ["r²SCAN+rVV10 relaxation of a clean slab (108 atoms): 218 s on 16 vCPUs (AMD EPYC).", "search for sites and paths on the learned potential PET-MAD-S v1.6.0 (109 atoms): 3,940 s on 16 vCPUs (AMD EPYC).", "r²SCAN+rVV10 single points that steer the search in the DFT code, 29 runs (109 atoms): 427 to 1,511 s each on 16 vCPUs (AMD EPYC, AMD EPYC 9755, Intel Xeon, Intel Xeon 6975P-C).", "search for sites and paths on the learned potential PET-MAD-S v1.6.0, corrected to the DFT points so far, 23 runs (109 atoms): 2,646 to 13,268 s each on 16 vCPUs (AMD EPYC, Intel Xeon).", "r²SCAN+rVV10 points that settle a minimum, and its search for lower states, in the DFT code, 2 runs (109 atoms): 1,539 to 3,460 s each on 16 vCPUs (Intel Xeon).", "r²SCAN+rVV10 points that settle a saddle, and its search for lower states, in the DFT code, 4 runs (109 atoms): 2,133 to 4,440 s each on 16 vCPUs (AMD EPYC, Intel Xeon).", "r²SCAN+rVV10 points that settle a saddle, and its search for lower states, in the DFT code, 4 runs (109 atoms): 88 to 312 s each on one H100.", "r²SCAN+rVV10 points that settle a minimum, and its search for lower states, in the DFT code, 6 runs (109 atoms): 61 to 114 s each on one H100.", "r²SCAN+rVV10 single points that steer the search in the DFT code, 4 runs (109 atoms): 19 to 36 s each on one H100.", "r²SCAN+rVV10 single point of a clean slab, with the search for lower states, in the DFT code (108 atoms): 150 s on 16 vCPUs (AMD EPYC).", "r²SCAN+rVV10 states of a free atom in the DFT code (1 atoms): 167 s on 8 vCPUs (AMD EPYC).", "r²SCAN+rVV10 single point of a clean slab, for its band edges, in the DFT code (108 atoms): 8 s on one H200.", "r²SCAN+rVV10 single points for the adatom's vibrations in the DFT code, 3 runs (109 atoms): 22 to 49 s each on one H100.", "rev-vdW-DF2 relaxation of a clean slab, 2 runs (108 atoms): 67 to 206 s each on 16 vCPUs (AMD EPYC).", "rev-vdW-DF2 single point of a clean slab, with the search for lower states, in the DFT code (108 atoms): 173 s on 16 vCPUs (AMD EPYC).", "rev-vdW-DF2 states of a free atom in the DFT code (1 atoms): 146 s on 8 vCPUs (AMD EPYC).", "rev-vdW-DF2 points that settle a minimum, and its search for lower states, in the DFT code, 9 runs (109 atoms): 36 to 103 s each on one H100.", "rev-vdW-DF2 points that settle a saddle, and its search for lower states, in the DFT code, 17 runs (109 atoms): 52 to 368 s each on one H100.", "rev-vdW-DF2 single points that steer the search in the DFT code, 27 runs (109 atoms): 13 to 36 s each on one H100.", "PBEsol relaxation of a clean slab, 2 runs (108 atoms): 64 to 181 s each on 16 vCPUs (AMD EPYC).", "PBEsol single point of a clean slab, with the search for lower states, in the DFT code (108 atoms): 227 s on 16 vCPUs (Intel Xeon).", "PBEsol states of a free atom in the DFT code (1 atoms): 57 s on 8 vCPUs (AMD EPYC).", "PBEsol points that settle a minimum, and its search for lower states, in the DFT code, 3 runs (109 atoms): 31 to 40 s each on one H100.", "PBEsol points that settle a saddle, and its search for lower states, in the DFT code, 16 runs (109 atoms): 48 to 144 s each on one H100.", "PBEsol single points that steer the search in the DFT code, 18 runs (109 atoms): 15 to 30 s each on one H100.", "HSE06+D3(BJ) single point of a clean slab, with the search for lower states, in the DFT code (108 atoms): 49 s on one H200.", "HSE06+D3(BJ) states of a free atom in the DFT code (1 atoms): 137 s on 8 vCPUs (AMD EPYC).", "HSE06+D3(BJ) single point of a clean slab, for its band edges, in the DFT code (108 atoms): 12 s on one H200.", "HSE06+D3(BJ) single points, with the search for lower states, in the DFT code (109 atoms): 174 s on one H100."]}